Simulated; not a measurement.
{"formula": "Hf4MnIr3", "space_group": "I4/mmm", "property": "relaxed structure and formation energy", "method": {"name": "r²SCAN", "program": "dft", "known_error": "On alloys and other crystals with few anions or none in our tests, it missed measured formation enthalpies by 0.05 eV per atom and volumes by 1.5% on average. Its competing phases and elements may have used any of our builds. Put on one zero, their energies agreed within 0.13 meV per atom in nine of ten, but about one magnetic run in fifty ended in another state."}, "notes": ["A learned potential took the relaxation's first steps, and DFT finished it. No distortion of lower symmetry was looked for, except any that an order of spins or orbitals brings, so the crystal may be unstable against one.", "The values with spin–orbit coupling rest on a further run, with no atom moved. All the others leave it out.", "The hull is built from a list of measured and predicted phases of these elements, in the same method. Most of those were relaxed by a learned potential and then loosely by DFT, which in a few left the potential's cell as it was.", "In our tests the cohesive energies of 22 transition metals missed by 0.4 eV per atom on average, and a compound carries its elements' errors in proportion.", "The states at the Fermi level are averaged over about 0.1 eV.", "A label such as Ir1 counts that element's sites, in the structure's order.", "The formation energy is relative to hcp Hf, antiferromagnetic δ-Mn (lower in r²SCAN than its usual form) and fcc Ir.", "Our list of phases has no other structure of this formula, so none was compared."], "structure": {"cell": {"a": 4.507, "c": 13.413}, "sites": [["Hf", "8g", 0, 0.5, 0.1221], ["Mn", "2a", 0, 0, 0], ["Ir", "2b", 0, 0, 0.5], ["Ir", "4e", 0, 0, 0.2381]], "relaxed_in": "r²SCAN", "before_relaxation": {"source": "a calculated one from the Alexandria database", "space_group": "I4/mmm", "cell": {"a": 4.526, "c": 13.428}, "sites": [["Hf", "8g", 0, 0.5, 0.1223], ["Mn", "2a", 0, 0, 0], ["Ir", "2b", 0, 0, 0.5], ["Ir", "4e", 0, 0, 0.2413]]}}, "values": {"formation_energy_eV_per_atom": -0.778, "energy_above_hull_meV_per_atom": 68, "cohesive_energy_eV_per_atom": 7.03, "band_gap_eV": 0.0, "states_at_fermi_level_per_eV_per_atom": 0.46, "unenhanced_sommerfeld_coefficient_mJ_per_K2_per_mol_of_atoms": 1.08, "density_g_per_cm3": 16.4, "volume_Å3_per_atom": 17.03, "magnetic_order": "none", "formation_energy_with_spin_orbit_eV_per_atom": -0.786, "band_gap_with_spin_orbit_eV": 0.0, "states_at_fermi_level_with_spin_orbit_per_eV_per_atom": 0.48, "dimensions_of_bonding": 3, "is_polar": false, "nearest_neighbours_Å": {"Hf–Ir": 2.74, "Hf–Mn": 2.79}, "neighbours": {"Hf": "6 Ir (2 at 2.74, 2 at 2.79 and 2 at 2.93 Å), 2 Mn at 2.79 Å and 6 Hf (4 at 3.19, 1 at 3.28 and 1 at 3.43 Å)", "Mn": "8 Hf at 2.79 Å and 6 Ir at 3.19 Å", "Ir1": "8 Hf at 2.79 Å and 4 Mn at 3.19 Å", "Ir2": "8 Hf (4 at 2.74 and 4 at 2.93 Å), 1 Mn at 3.19 Å and 4 Ir at 3.20 Å"}, "lowest_mixture_of_other_formulas": [{"formula": "HfIr", "space_group": "Cmcm", "share_of_atoms": 0.625, "formation_energy_eV_per_atom": -1.053, "structure_is_by_analogy": true}, {"formula": "Hf2Ir", "space_group": "Pnma", "share_of_atoms": 0.188, "formation_energy_eV_per_atom": -0.812, "structure_is_from": "OQMD"}, {"formula": "HfMn2", "space_group": "P6_3/mmc", "share_of_atoms": 0.188, "formation_energy_eV_per_atom": -0.192, "structure_is_from": "the Materials Project"}], "energy_above_that_mixture_meV_per_atom": 68}, "notes_on_the_results": {"notes": ["No lower state came from starting with parallel or opposed spins."]}, "run_times": {"relaxation_and_ground_state": ["The learned potential PET-OMat, first guess at the structure, which DFT may not use (8 atoms): 8 s on 4 vCPUs (Intel Xeon).", "r²SCAN single point, 13 runs: from 8 s (8 atoms, 256 k-points, light settings) to 42 s (16 atoms, 128 k-points, spin-polarised, light settings) on 4 vCPUs, summing to 3.5 min.", "r²SCAN single point, 4 runs (16 atoms, spin-polarised, light settings): from 19 s (144 k-points) to 38 s (128 k-points) on 16 vCPUs, summing to 1.8 min.", "r²SCAN relaxation (8 atoms, 256 k-points, 5 steps): 18 s on 4 vCPUs (AMD EPYC).", "r²SCAN relaxation, 3 runs (8 atoms): from 14 s (800 k-points, 5 steps) to 49 s (243 k-points, spin-polarised, 15 steps) on 16 vCPUs (AMD EPYC), summing to 97 s.", "r²SCAN single point with band energies (8 atoms, 288 k-points, bands at 172 k-points): 18 s on 4 vCPUs (AMD EPYC).", "r²SCAN single point with density of states (8 atoms, 147 k-points, 1,176-point k-mesh for the density of states): 11 s on 4 vCPUs (AMD EPYC).", "r²SCAN+SOC single point with density of states (8 atoms, 147 k-points, 1,176-point k-mesh for the density of states): 19 s on 16 vCPUs (AMD EPYC).", "Together these used 77 vCPU-minutes."]}}